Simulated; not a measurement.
{"formula": "Ti3TaC4", "space_group": "Pm-3m", "property": "electron–phonon coupling and superconductivity", "method": {"name": "Harmonic phonons and their coupling to the electrons by linear response in PBEsol, with spin–orbit coupling, and then the isotropic Eliashberg equations, with an assumed μ* of 0.13, the conventional value (arXiv:cond-mat/9604124), which we take at the phonons' root mean square energy", "program": "dft", "known_error": "In our tests on 11 heavy superconductors it gave 0.4 to 3.4 times the measured transition temperatures, and typically 0.8 times."}, "notes": ["The mesh of phonons stands for a supercell 13 Å wide. The electrons' smearing of 0.4 eV, with which the phonons were calculated, can hide a weak charge-density wave. For the sums over the Fermi surface, the phonons and their coupling were interpolated onto a much denser mesh.", "A transition temperature of zero means that none was found down to 0.1 K.", "Our own script gets the gap at 0 K, which is Δ and not 2Δ, from the isotropic transition by Mitrović's fit, the coherence length from that gap, and the penetration depth from λ and the plasma energy, as means over directions for a crystal without defects.", "It's in PBEsol since the DFT code's linear response in r²SCAN doesn't take spin–orbit coupling."], "caution": "Some of these results are doubtful; see the notes after them.", "structure": {"cell": {"a": 4.366}, "sites": [["Ti", "3c", 0, 0.5, 0.5], ["Ta", "1a", 0, 0, 0], ["C", "1b", 0.5, 0.5, 0.5], ["C", "3d", 0.5, 0, 0]], "relaxed_in": "r²SCAN", "starting_structure": "a calculated one, made by putting other elements into a structure from the Materials Project or the Crystallography Open Database and relaxing it with the learned potential PET-OMat"}, "values": {"electron_phonon_coupling_lambda": 0.37, "lambda_by_the_element_that_moves": {"Ti": 0.13, "Ta": 0.07, "C": 0.17}, "three_lowest_branches_share_of_lambda_percent": 19, "most_strongly_coupled_share_of_the_zone_that_gives_half_of_lambda_percent": 31, "superconducting_temperature_K": 0.35, "superconducting_temperature_at_other_mu_star_K": {"0.10": 1.0, "0.16": 0}, "superconducting_temperature_anisotropic_K": 0.41, "superconducting_temperature_by_mcmillans_formula_K": 0.43, "superconducting_temperature_by_allen_and_dynes_formula_K": 0.44, "superconducting_gap_meV": 0.054, "london_penetration_depth_nm": 46, "coherence_length_nm": 1800, "sommerfeld_coefficient_with_phonon_enhancement_mJ_per_K2_per_mol_of_formula_units": 6.2, "states_of_both_spins_at_fermi_level_per_eV_per_atom": 0.24, "plasma_energy_eV": 5.0, "root_mean_square_fermi_speed_1e6_m_per_s": 0.64, "coupling_weighted_logarithmic_mean_phonon_energy_meV": 43, "coupling_weighted_root_mean_square_phonon_energy_meV": 55, "lambda_times_mean_square_phonon_energy_meV2": 1100, "phonon_energy_below_which_half_of_lambda_lies_meV": 42, "highest_phonon_energy_meV": 100}, "ground_state": {"method": "r²SCAN", "program": "dft", "energy_above_hull_meV_per_atom": 0, "magnetic_order": "none"}, "notes_on_the_results": {"notes": ["The values aren't for the structure given, but for the one to which it relaxes again in PBEsol without spin–orbit coupling, where its volume is 2.1% smaller.", "The anisotropic transition temperature is from equations that let the gap vary over the Fermi surface, and follow the density of states away from the Fermi level. At a quarter of that temperature, the middle 90% of the states at the Fermi level have gaps of 0.048 to 0.072 meV, a spread of 40% of their mean. With a transition under 1 K, that spread is unsure, and isn't among the values.", "With an eighth of the points on the mesh for the Fermi surface, λ comes out 3% higher, and the transition 0.1 K higher. The full mesh's density of states is within 3% of the converged one. The phonons' own mesh wasn't refined. The phonons were calculated directly at none of the wavevectors that would double the primitive cell, so an instability there could be missed."]}, "run_times": {"this_property": ["PBEsol single point, 2 runs (8 atoms): 4 s (108 k-points) and 7 s (1,024 k-points) on 4 vCPUs (AMD EPYC).", "PBEsol relaxation (8 atoms, 500 k-points, 4 steps): 7 s on 4 vCPUs (AMD EPYC).", "PBEsol+SOC DFPT electron–phonon coupling with its ground state, Boltzmann resistivity and Eliashberg equations (8 atoms, 9×9×9 k-mesh, 3×3×3 q-mesh, 20×20×20 fine k- and q-mesh): 2.0 h on 60 vCPUs (Intel Xeon).", "Together these used 122 vCPU-hours."]}}